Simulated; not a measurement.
{"formula": "Cu2NpSb2O4Se2", "space_group": "C2/m", "property": "magnetic ground state among collinear orders", "method": {"name": "r²SCAN", "program": "dft", "known_error": "On compounds of Ce, Yb and the actinides in our tests, it told rightly whether a magnet has a net moment or is an antiferromagnet in 29 of 41, and gave moments to 30 of 43 that have no magnetic order."}, "notes": ["The moments are spins alone, and a site's is that within a sphere whose radius is about 0.4 of its atom's shortest bond.", "The values with spin–orbit coupling rest on a further run, with no atom moved and the spins started along c. All the others leave it out. A small change in an actinide's spin doesn't show that the coupling matters little.", "A partly filled 5f shell has several states in r²SCAN, and a calculation can end in one that is up to 0.1 eV per atom above the lowest, with another gap and another ranking of the magnetic orders.", "The moments on neptunium are the spins alone, without the orbital moment, which opposes the spin and is usually as large or larger. The real moments on neptunium, and their order, may be quite different, or they may vanish.", "r²SCAN puts the filled 5f levels of neptunium too high and the empty ones too low, so the real gap may be much wider than r²SCAN's."], "caution": "Some of these results are doubtful; see the notes after them.", "values": {"magnetic_order": "ferromagnetic", "kind_of_order_is_decided_in_this_method": false, "net_moment_μB_per_formula_unit": 3.0, "magnetisation_T": 0.19, "site_moments_μB": {"Np": 2.67}, "with_spin_orbit": {"sizes_of_spin_moments_μB": {"Np": 2.55}, "net_spin_moment_μB_per_formula_unit": 2.88}, "without_it_on_the_same_k_points": {"sizes_of_spin_moments_μB": {"Np": 2.67}, "net_spin_moment_μB_per_formula_unit": 3.0}, "list_of_orders": [{"order": "parallel spins", "energy_meV_per_magnetic_atom": 0}, {"order": "spins opposed in none of the Np–Np pairs at 3.93 Å, none at 5.55 Å and all at 11.81 Å", "energy_meV_per_magnetic_atom": 0.0}, {"order": "spins opposed in half of the Np–Np pairs at 3.93 Å, all at 5.55 Å and all at 11.81 Å", "energy_meV_per_magnetic_atom": 3.5}, {"order": "spins opposed in half of the Np–Np pairs at 3.93 Å, all at 5.55 Å and none at 11.81 Å", "energy_meV_per_magnetic_atom": 3.6}, {"order": "spins opposed in all of the Np–Np pairs at 3.93 Å, none at 5.55 Å and none at 11.81 Å", "energy_meV_per_magnetic_atom": 7.3}]}, "structure": {"cell": {"a": 5.546, "b": 5.582, "c": 11.812, "beta": 99.49}, "sites": [["Cu", "4g", 0, 0.2727, 0], ["Np", "2c", 0, 0, 0.5], ["Sb", "4i", 0.4733, 0, 0.2801], ["O", "8j", 0.176, 0.2653, 0.3876], ["Se", "4i", 0.1842, 0, 0.8688]], "relaxed_in": "r²SCAN", "starting_structure": "a calculated one from the Alexandria database"}, "ground_state": {"method": "r²SCAN", "program": "dft", "energy_above_hull_meV_per_atom": 54}, "notes_on_the_results": {"notes": ["By their coarse meshes of k-points, the list's energies can be several meV off.", "The magnetic order is undecided, since the lowest states are too close to rank with confidence. One of them has opposed spins and no net moment, and the values are for another.", "This is the lowest state found from nine collinear starts. The list's distances and energies, per Np, are from rougher runs with fewer k-points, on the structure relaxed from parallel spins. With the full k-points, and relaxed only where that promised a gain, the best other state lies within 0.1 meV per Np of it. The list leaves out further states, from +3.6 up."]}}